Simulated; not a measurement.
{"formula": "ZrH2", "space_group": "I4/mmm", "property": "plasma frequency and Fermi velocity", "method": {"name": "r²SCAN", "program": "The DFT code and BoltzTraP2 26.3.1", "known_error": "In our tests on 28 metals, its plasma frequencies missed the measured ones by 13% in the median and were mostly too high, most of all in the magnets Fe and FeSn, at 1.7 and 2.6 times the measured."}, "notes": ["BoltzTraP2 interpolated the bands from 1639 irreducible k-points. The sums over the Fermi surface are at 300 K, without spin–orbit coupling. The plasma frequency is Drude's, unscreened. All electrons are taken to have one mean free path λ, which isn't calculated. Correlations that make electrons heavier are left out."], "values": {"plasma_frequency_eV": 3.79, "rms_fermi_velocity_1e5_m_per_s": 5.35, "resistivity_times_mean_free_path_1e-16_ohm_m2": 19.3, "lowest_plasma_frequency_eV": 3.76, "highest_plasma_frequency_eV": 3.85, "resistivity_times_mean_free_path_along_best_axis_1e-16_ohm_m2": 18.4, "resistivity_times_mean_free_path_along_worst_axis_1e-16_ohm_m2": 19.8}, "structure": {"cell": {"a": 3.521, "c": 4.433}, "sites": [["Zr", "2a", 0, 0, 0], ["H", "4d", 0, 0.5, 0.25]], "relaxed_in": "r²SCAN", "starting_structure": "a measured one, of the deuterated compound, from the Crystallography Open Database"}, "ground_state": {"method": "r²SCAN", "program": "dft", "energy_above_hull_meV_per_atom": 0, "magnetic_order": "none"}, "notes_on_the_results": {"notes": ["The plasma frequency is 3.76 eV in the ab plane and 3.85 along c, with a root mean square of 3.79.", "The resistivity times λ is 19.8 × 10⁻¹⁶ Ω m² in the ab plane and 18.4 along c, with a harmonic mean of 19.3."]}, "run_times": {"this_property": ["r²SCAN single point with band energies, 5 runs (3 atoms, 12×12×12 k-mesh): from 4 s (bands at 244 k-points) to 7 s (bands at 1,639 k-points) on 4 vCPUs (AMD EPYC), summing to 28 s.", "BoltzTraP2, band interpolation and Boltzmann transport, 3 runs (3 atoms, 3 bands): from 10 s (244 irreducible k-points) to 27 s (1,639 irreducible k-points) on 4 vCPUs (Intel Xeon), summing to 50 s.", "Together these used 5.2 vCPU-minutes."]}}